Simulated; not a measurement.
{"material": "amorphous SiO₂/largely crystalline HfO₂ with an oxide layer of 75% W and 25% Mo", "family": "dipole layers between amorphous silica and largely crystalline hafnia", "design": {"dopant": "W", "codopant": "Mo", "share": 25}, "added_cations_1e14_per_cm2": {"Mo": 1.81, "W": 5.44}, "method": "Learned potentials made this structure. NEP89 quenched the two films, and PET-MAD relaxed them, and then, with every mass set to 25 u, melted the middle of the stack at 5000 K, held it at 3200 K for 4.5 ps, cooled it to 1400 K in 9 ps and then to 100 K, and relaxed it. r²SCAN at 500 eV (PAW, Γ point, dipole correction) then relaxed it for up to 12 steps, towards 0.12 eV/Å. Atoms tagged 0 stayed where the potentials put them, and those tagged 2 moved as one body. The undoped stacks' and crystalline oxides' values were calculated beforehand in the DFT code, with the same PAW files. A threshold shift is the vacuum step of a blank, which is the same stack with a layer of HfO₂, less this stack's.", "check_against_measurements": "This method missed its check: for six elements, differences between mean shifts were 0.32 V off, where 0.25 was allowed and predicting no change gives 0.44. That supports a large change's direction, and not its size. The other quantities are unchecked. No measured shift was compared for Mo. No measured shift was compared for W.", "limits": "There is no silicon channel, gate metal or fixed charge, and the layer was put at the interface by hand. The potentials have no explicit long-range electrostatics. PET-MAD's energies favour large dipoles more than r²SCAN's do, so it probably exaggerates differences between layers. The slab's free faces can set its gap. The melt's height is fixed by an assumed volume for each oxide, which the added thickness mostly repeats.", "note": "This is one small glass. Its step scatters from glass to glass by 0.6 to 1.2 V, depending on the layer, so only the mean of many is a prediction. A state's shares are as the DFT code divides it among the atoms, and another division would give other shares.", "zero_of_the_shifts": "The blank only adds HfO₂ to HfO₂, which should shift nothing, yet its vacuum step lies 0.26 ± 0.05 V from that of the stack with no layer, for an unknown cause. So the zero of these shifts is unsure by about that much, and those from the blank were mostly more negative than the measured ones. This layer's mean shift is negative from the blank and positive from the stack with no layer, so the calculation doesn't show which way it moves a threshold.", "threshold_shift_of_all_cells_V": {"mean": -0.197, "standard_error": 0.074, "cells": 125, "mean_from_the_stack_with_no_layer": 0.069}, "r2SCAN": {"vacuum_step_hafnia_less_silica_eV": -1.157, "slab_gap_eV": 2.672, "highest_filled_state_shares": {"O": 0.94, "Si": 0.0, "Hf": 0.05, "W": 0.0, "Mo": 0.0}, "lowest_empty_state_shares": {"O": 0.41, "Si": 0.01, "Hf": 0.02, "W": 0.07, "Mo": 0.49}, "threshold_shift_V": -0.413, "largest_force_left_eV_per_angstrom": 0.515, "dopants": {"Mo": {"effective_coordination_number": 3.98, "oxygen_bond_angstrom": 1.799, "share_of_its_oxygens_on_Si": 0.3, "share_of_its_oxygens_on_Hf": 0.1}, "W": {"effective_coordination_number": 4.1, "oxygen_bond_angstrom": 1.799, "share_of_its_oxygens_on_Si": 0.08, "share_of_its_oxygens_on_Hf": 0.56}}, "Si_O_Si_bridges": 45, "oxygens_on_one_Si": 6, "O_O_bonds": 0}, "structure_from_the_learned_potentials": {"cell_angstrom": [10.5, 10.5, 31.0], "elements": "O Si Si O O Si Si O O Si O O O O O O Si Si O O O O O Si O O O O O Si O O Si Si Si O O O O O Si O Si O O Si O Si O O O O O O Si Si Si O Si O Si O O O O O Si Si Si O O O O O O O Hf O O Hf Hf O Hf O Hf O O Hf O O O Hf O O Hf O Hf O O Hf O O O O Hf O O O Hf Hf O O O Hf O Hf O Hf O O O Hf O Hf O Hf O O O Hf O O Hf O O Hf O Hf O O O Hf O O O O O O W O O O W O W W O O O O O O O O W O O O W O Mo O O Mo O O", "tags": "01110110100100100000110011110000010110001101001101000110001101001101100012212112121121211212222111121122221221122221211121122112121112212211212211111111111111111111111111111111", "positions_angstrom": [[3.617, 1.126, 7.467], [10.467, 2.871, 11.125], [9.547, 9.524, 13.228], [7.785, 0.613, 10.102], [2.63, 7.328, 5.64], [7.178, 7.125, 11.601], [2.762, 1.703, 11.457], [6.095, 4.151, 5.877], [7.295, 8.732, 11.354], [1.507, 3.139, 6.263], [9.418, 0.23, 6.094], [1.742, 8.366, 9.934], [2.141, 4.634, 6.024], [0.182, 6.115, 6.086], [6.053, 2.85, 10.255], [10.441, 2.784, 5.931], [6.279, 2.517, 6.068], [1.749, 6.162, 6.416], [7.219, 9.412, 6.946], [8.988, 1.961, 8.017], [2.683, 0.175, 11.99], [10.052, 4.212, 10.269], [2.459, 2.173, 5.366], [8.832, 9.543, 7.047], [8.716, 8.607, 14.265], [4.329, 8.808, 10.879], [10.304, 8.782, 11.976], [8.375, 2.726, 15.135], [9.32, 8.074, 6.65], [2.61, 7.685, 8.736], [4.846, 8.746, 6.407], [6.202, 2.205, 7.666], [6.778, 5.261, 6.868], [7.389, 10.354, 11.466], [9.443, 6.507, 7.022], [10.208, 1.531, 10.238], [4.103, 2.417, 12.024], [1.699, 2.822, 7.858], [9.465, 6.393, 8.654], [7.808, 2.2, 5.616], [1.05, 7.933, 11.349], [5.848, 6.578, 10.848], [3.26, 8.761, 6.184], [0.488, 6.459, 10.995], [5.09, 1.649, 5.351], [9.194, 1.832, 6.392], [2.883, 1.51, 9.869], [3.441, 9.251, 12.166], [9.324, 9.931, 8.545], [8.421, 6.258, 11.068], [3.969, 6.852, 9.049], [2.619, 8.9, 7.661], [6.53, 4.688, 8.367], [10.426, 4.626, 17.034], [5.68, 2.237, 11.709], [3.077, 2.262, 8.494], [6.088, 8.315, 7.313], [6.265, 6.781, 6.823], [9.731, 5.819, 10.184], [1.487, 2.686, 11.692], [3.602, 1.123, 5.836], [6.595, 3.037, 12.776], [8.343, 5.433, 6.523], [1.749, 6.509, 8.024], [8.539, 0.121, 12.583], [2.304, 8.101, 12.377], [5.746, 3.326, 8.744], [9.109, 0.894, 9.23], [5.019, 7.645, 9.999], [5.972, 8.356, 8.946], [3.092, 10.142, 5.333], [4.138, 3.494, 8.594], [6.466, 7.862, 20.017], [0.245, 7.868, 23.643], [0.294, 9.62, 25.598], [8.965, 0.494, 20.661], [1.66, 9.618, 24.123], [8.694, 1.695, 18.385], [4.197, 2.513, 21.728], [6.908, 2.611, 24.142], [0.277, 7.718, 21.444], [5.497, 0.866, 23.653], [8.085, 2.542, 20.355], [3.998, 4.351, 20.116], [9.5, 4.362, 25.234], [9.387, 5.93, 21.619], [8.352, 9.615, 25.663], [0.107, 4.328, 21.488], [1.516, 4.54, 19.935], [8.02, 4.361, 23.855], [3.056, 8.724, 16.414], [6.908, 6.112, 24.141], [3.095, 9.616, 25.658], [8.354, 6.115, 25.663], [1.659, 2.617, 24.12], [6.706, 9.657, 21.956], [5.242, 8.066, 21.613], [0.422, 9.726, 16.906], [9.414, 2.673, 21.866], [6.912, 9.613, 24.137], [0.933, 9.616, 21.923], [4.133, 9.658, 21.495], [5.538, 2.611, 25.614], [5.493, 4.361, 23.655], [1.658, 6.118, 24.123], [2.774, 7.868, 23.839], [8.774, 9.456, 18.087], [8.023, 7.863, 23.85], [9.498, 7.864, 25.233], [5.427, 4.261, 21.533], [6.548, 6.135, 22.039], [5.494, 7.857, 23.655], [8.353, 2.611, 25.667], [9.5, 0.865, 25.232], [5.539, 6.11, 25.614], [7.978, 8.664, 16.107], [0.243, 4.366, 23.642], [5.237, 0.816, 21.562], [6.744, 6.926, 13.146], [0.18, 10.293, 14.137], [0.296, 2.617, 25.599], [2.818, 2.674, 20.147], [6.696, 2.573, 22.016], [4.242, 4.365, 25.236], [5.538, 9.614, 25.604], [0.589, 3.073, 18.23], [1.399, 6.009, 22.031], [2.777, 0.866, 23.837], [1.521, 2.658, 21.956], [4.242, 7.864, 25.236], [4.097, 6.446, 21.27], [8.946, 8.19, 20.641], [0.188, 0.973, 21.512], [2.773, 4.37, 23.839], [0.294, 6.115, 25.6], [7.656, 9.614, 19.914], [0.248, 0.871, 23.641], [4.243, 0.864, 25.234], [3.269, 6.311, 18.416], [0.258, 1.726, 16.747], [8.025, 0.864, 23.847], [7.813, 6.312, 20.443], [3.096, 2.616, 25.65], [3.096, 6.118, 25.655], [1.919, 7.671, 20.225], [4.04, 1.087, 19.504], [6.988, 4.34, 20.251], [5.579, 4.683, 14.757], [2.751, 6.053, 20.006], [10.48, 6.667, 19.106], [6.071, 9.234, 15.53], [8.385, 0.256, 15.876], [9.449, 0.557, 17.241], [1.162, 7.852, 14.819], [1.331, 9.453, 15.35], [9.612, 6.07, 17.731], [6.973, 6.846, 16.083], [9.52, 7.344, 16.505], [9.609, 3.835, 19.643], [7.959, 5.937, 18.395], [2.49, 2.993, 18.176], [4.477, 0.416, 16.552], [6.02, 0.64, 11.853], [8.382, 5.114, 13.947], [5.294, 0.863, 18.131], [2.766, 10.459, 14.718], [4.435, 7.251, 14.936], [4.468, 9.282, 13.424], [5.944, 6.348, 14.705], [6.083, 2.318, 17.718], [4.296, 9.368, 15.322], [6.328, 9.861, 18.166], [0.941, 1.629, 19.739], [8.207, 3.454, 13.635], [6.538, 0.996, 19.982], [9.54, 2.894, 12.464]]}, "structure_after_r2SCAN": {"cell_angstrom": [10.5, 10.5, 31.0], "elements": "O Si Si O O Si Si O O Si O O O O O O Si Si O O O O O Si O O O O O Si O O Si Si Si O O O O O Si O Si O O Si O Si O O O O O O Si Si Si O Si O Si O O O O O Si Si Si O O O O O O O Hf O O Hf Hf O Hf O Hf O O Hf O O O Hf O O Hf O Hf O O Hf O O O O Hf O O O Hf Hf O O O Hf O Hf O Hf O O O Hf O Hf O Hf O O O Hf O O Hf O O Hf O Hf O O O Hf O O O O O O W O O O W O W W O O O O O O O O W O O O W O Mo O O Mo O O", "tags": "01110110100100100000110011110000010110001101001101000110001101001101100012212112121121211212222111121122221221122221211121122112121112212211212211111111111111111111111111111111", "positions_angstrom": [[3.617, 1.126, 7.467], [10.458, 2.854, 11.168], [9.696, 9.58, 13.288], [7.808, 0.605, 10.144], [2.63, 7.328, 5.64], [7.257, 7.136, 11.61], [2.787, 1.659, 11.488], [6.095, 4.151, 5.877], [7.347, 8.751, 11.401], [1.507, 3.139, 6.263], [9.418, 0.23, 6.094], [1.736, 8.377, 9.919], [2.141, 4.634, 6.024], [0.182, 6.115, 6.086], [6.053, 2.795, 10.232], [10.441, 2.784, 5.931], [6.279, 2.517, 6.068], [1.749, 6.162, 6.416], [7.219, 9.412, 6.946], [8.988, 1.961, 8.017], [2.799, 0.138, 12.084], [10.117, 4.2, 10.281], [2.459, 2.173, 5.366], [8.832, 9.543, 7.047], [9.031, 8.712, 14.455], [4.358, 8.824, 10.877], [10.375, 8.798, 12.018], [8.34, 2.383, 14.965], [9.32, 8.074, 6.65], [2.61, 7.685, 8.736], [4.846, 8.746, 6.407], [6.202, 2.205, 7.666], [6.778, 5.261, 6.868], [7.457, 10.372, 11.537], [9.443, 6.507, 7.022], [10.2, 1.532, 10.253], [4.128, 2.41, 12.024], [1.699, 2.822, 7.858], [9.465, 6.393, 8.654], [7.808, 2.2, 5.616], [1.075, 7.93, 11.339], [5.866, 6.63, 10.936], [3.26, 8.761, 6.184], [0.503, 6.465, 10.983], [5.09, 1.649, 5.351], [9.194, 1.832, 6.392], [2.895, 1.512, 9.888], [3.514, 9.169, 12.217], [9.324, 9.931, 8.545], [8.438, 6.244, 10.992], [3.969, 6.852, 9.049], [2.619, 8.9, 7.661], [6.53, 4.688, 8.367], [11.314, 4.759, 17.355], [5.716, 2.255, 11.724], [3.077, 2.262, 8.494], [6.088, 8.315, 7.313], [6.265, 6.781, 6.823], [9.764, 5.801, 10.168], [1.471, 2.595, 11.752], [3.602, 1.123, 5.836], [6.621, 3.186, 12.69], [8.343, 5.433, 6.523], [1.749, 6.509, 8.024], [8.629, 0.123, 12.639], [2.345, 8.039, 12.342], [5.746, 3.326, 8.744], [9.11, 0.893, 9.239], [5.034, 7.64, 10.013], [5.972, 8.356, 8.946], [3.092, 10.142, 5.333], [4.138, 3.494, 8.594], [7.326, 7.592, 20.305], [1.092, 7.599, 23.93], [1.141, 9.35, 25.885], [9.724, 0.318, 21.014], [2.507, 9.349, 24.41], [9.257, 1.683, 18.694], [5.019, 2.201, 21.961], [7.756, 2.342, 24.429], [1.159, 7.482, 21.731], [6.344, 0.597, 23.94], [8.892, 2.329, 20.693], [4.71, 4.026, 20.422], [10.347, 4.093, 25.521], [10.272, 5.71, 21.876], [9.2, 9.346, 25.95], [0.974, 4.093, 21.789], [2.242, 4.478, 20.118], [8.867, 4.092, 24.142], [3.756, 8.258, 16.538], [7.756, 5.843, 24.428], [3.942, 9.347, 25.945], [9.201, 5.846, 25.95], [2.506, 2.348, 24.408], [7.549, 9.378, 22.253], [6.098, 7.755, 21.911], [1.083, 9.822, 16.988], [10.25, 2.454, 22.196], [7.759, 9.344, 24.424], [1.754, 9.387, 22.184], [4.98, 9.336, 21.812], [6.386, 2.342, 25.901], [6.34, 4.092, 23.942], [2.506, 5.849, 24.41], [3.622, 7.599, 24.126], [9.699, 9.513, 18.578], [8.87, 7.594, 24.137], [10.346, 7.595, 25.52], [6.178, 3.996, 21.816], [7.433, 5.876, 22.338], [6.341, 7.588, 23.942], [9.2, 2.342, 25.954], [10.348, 0.595, 25.519], [6.386, 5.84, 25.901], [8.314, 8.688, 16.365], [1.09, 4.097, 23.929], [6.055, 0.511, 21.831], [7.143, 6.834, 13.171], [0.41, 10.451, 14.054], [1.143, 2.348, 25.886], [3.618, 2.294, 20.343], [7.504, 2.29, 22.275], [5.089, 4.096, 25.522], [6.385, 9.344, 25.891], [1.354, 3.108, 18.514], [2.266, 5.746, 22.333], [3.624, 0.596, 24.124], [2.365, 2.395, 22.209], [5.089, 7.595, 25.522], [5.011, 6.067, 21.606], [9.794, 7.963, 21.023], [0.986, 0.758, 21.798], [3.62, 4.101, 24.126], [1.142, 5.846, 25.887], [8.521, 9.334, 20.283], [1.095, 0.602, 23.928], [5.09, 0.595, 25.521], [4.271, 6.091, 18.747], [0.815, 1.811, 17.062], [8.873, 0.594, 24.134], [8.666, 6.017, 20.738], [3.943, 2.347, 25.937], [3.943, 5.849, 25.942], [2.86, 7.402, 20.567], [4.78, 0.708, 19.756], [7.727, 4.108, 20.514], [6.281, 4.435, 14.877], [3.645, 5.783, 20.288], [11.35, 6.942, 19.224], [6.495, 9.112, 15.496], [8.97, 0.216, 16.273], [10.084, 0.548, 17.602], [1.608, 8.06, 14.88], [1.58, 9.702, 15.277], [10.468, 6.26, 17.903], [7.509, 6.775, 16.266], [10.004, 7.52, 16.711], [10.38, 3.662, 20.006], [8.926, 5.838, 18.675], [3.242, 2.812, 18.452], [4.978, -0.0, 16.9], [6.107, 0.68, 11.968], [8.641, 5.036, 14.268], [5.997, 0.427, 18.322], [3.212, 10.434, 15.062], [5.103, 6.969, 14.948], [4.496, 9.034, 13.491], [6.65, 6.141, 14.815], [6.631, 1.925, 17.838], [4.695, 9.085, 15.409], [7.174, 9.49, 18.09], [1.639, 1.488, 19.986], [8.165, 3.462, 13.714], [7.269, 0.581, 20.164], [9.464, 2.949, 12.464]]}, "run_times": ["melt and quench of 2 cells with the learned potential PET-MAD, 64 runs (176 atoms): 2,081 to 5,469 s each on 4 vCPUs (AMD EPYC, Intel Xeon).", "r²SCAN relaxation, 127 runs (176 atoms): 154 to 815 s each on 16 vCPUs (AMD EPYC, Intel Xeon).", "HSE06 single point, 4 runs (176 atoms): 682 to 804 s each on 16 vCPUs (AMD EPYC, Intel Xeon)."]}